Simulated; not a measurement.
{"formula": "ThTi2O6", "space_group": "C2/c", "property": "effective masses", "method": {"name": "r²SCAN without spin–orbit coupling or phonons, as the bare bands' conductivity masses, averaged over each edge's carriers at 300 K", "program": "The DFT code and BoltzTraP2 26.3.1"}, "notes": ["A carrier's mass is the harmonic mean over directions.", "The distance to the next band is the least at one k-point, among the states within 0.1 eV of the edge.", "In reality an actinide's 5f bands are much changed by spin–orbit coupling and by correlation, which are left out, so the figures for any edge that is made of them are only a rough guide.", "Coordinates of k are in the reciprocal axes of the conventional cell.", "The remaining notes are on the crystal's structure and ground state.", "In a wide-gap oxide of Ti, V, Nb, Ta, Mo or W, the gap in r²SCAN is typically 0 to 15% below the measured edge of absorption, by our tests."], "caution": "Some of these results are doubtful; see the notes after them.", "structure": {"cell": {"a": 10.824, "b": 8.594, "c": 5.199, "beta": 115.1}, "sites": [["Th", "4e", 0, 0.1904, 0.25], ["Ti", "8f", 0.2308, 0.4182, 0.9409], ["O", "8f", 0.1369, 0.0413, 0.6524], ["O", "8f", 0.1406, 0.2577, 0.0317], ["O", "8f", 0.1395, 0.411, 0.5326]], "relaxed_in": "r²SCAN", "starting_structure": "a measured one from the Crystallography Open Database"}, "values": {"electron_mass_mₑ": 5.1, "electron_masses_by_direction_mₑ": {"at 17° from c": 2.8, "at 17° from the normal to the bc plane": 8.2, "along b": 9.1}, "electron_density_of_states_mass_mₑ": 8.5, "effective_density_of_conduction_states_at_300_K_per_cm3": 6.2e+20, "conduction_bottom_at": "near k = (0.44, 0.03, −0.38)", "distance_to_the_next_conduction_band_eV": 0.0, "hole_mass_mₑ": 3.9, "hole_masses_by_direction_mₑ": {"at 4° from the normal to the ab plane": 2.5, "at 4° from a": 4.9, "along b": 6.1}, "hole_density_of_states_mass_mₑ": 7.3, "effective_density_of_valence_states_at_300_K_per_cm3": 5e+20, "valence_top_at": "near k = (0.5, 0.04, −0.04)", "distance_to_the_next_valence_band_eV": 0.01}, "ground_state": {"method": "r²SCAN", "program": "dft", "energy_above_hull_meV_per_atom": 2, "magnetic_order": "none"}, "notes_on_the_results": {"on_the_method": {"known_error": "We have no test on bands as narrow as its electrons' and holes', whose masses depend strongly on the functional, and whose real carriers often hop as small polarons."}}, "run_times": {"this_property": ["r²SCAN single point with band energies, 5 runs (18 atoms, 45 k-points): from 10 s (bands at 78 k-points) to 23 s (bands at 320 k-points) on 16 vCPUs (AMD EPYC), summing to 77 s.", "r²SCAN single point with band energies (18 atoms, 45 k-points, bands at 2 k-points): 9 s on 4 vCPUs (AMD EPYC).", "BoltzTraP2, band interpolation and Boltzmann transport (18 atoms, 11 bands, 469 irreducible k-points): 9 s on 4 vCPUs (AMD EPYC).", "Together these used 22 vCPU-minutes."]}}